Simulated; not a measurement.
{"formula": "LaRhIn3", "space_group": "Pnma", "property": "Bader charges", "method": {"name": "r²SCAN, with Bader's analysis of the density", "program": "our DFT code", "known_error": "In our tests on over 100 crystals, our DFT code's and VASP's mean charges of an element differed by 0.01 e in the median, and by about 0.3 e at most, in perchlorates, where our DFT code's match a calculation with all the electrons."}, "notes": ["Sites are numbered by element in the order of the structure's list, and are given only where an element's atoms differ by 0.05 e or more.", "A Bader charge is not an oxidation state: in a salt it's usually smaller, and in an alloy it also counts how the atoms share the space.", "Our own script averages the atoms' charges, and gives any maximum of the density on a bond between two like atoms of a non-metal or metalloid to those atoms.", "Electrons between the atoms, as in an electride, count as an atom's unless the density has a maximum there."], "structure": {"cell": {"a": 9.116, "b": 4.511, "c": 11.684}, "sites": [["La", "4c", 0.2004, 0.25, 0.0076], ["Rh", "4c", 0.1146, 0.25, 0.3566], ["In", "4c", 0.0543, 0.25, 0.5859], ["In", "4c", 0.3547, 0.25, 0.7135], ["In", "4c", 0.3942, 0.25, 0.2926]], "relaxed_in": "r²SCAN", "starting_structure": "a calculated one from the Alexandria database"}, "values": {"mean_charges_e": {"La": 1.41, "Rh": -1.11, "In": -0.1}, "charges_of_unlike_sites_e": {"In1": 0.04, "In2": -0.25, "In3": -0.09}, "mean_basin_volumes_Å3": {"La": 24.9, "Rh": 22.1, "In": 24.4}}, "ground_state": {"method": "r²SCAN", "program": "our DFT code", "energy_above_hull_meV_per_atom": 37, "magnetic_order": "none"}, "run_times": {"this_property": ["Our DFT code, r²SCAN single point with Bader charges (20 atoms, 192 k-points): 46 s on 16 vCPUs (Intel Xeon)."]}}